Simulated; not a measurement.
{"formula": "SrAgBiS3", "space_group": "P2_1/m", "property": "refractive index and optical absorption", "method": {"name": "r²SCAN+rVV10 by independent particles, moved to HSE06's gap, without excitons, local fields, phonons or spin–orbit coupling", "program": "dft", "known_error": "In our tests on 54 crystals with direct gaps over 1.2 eV, it missed the refractive index measured below the gap by 3% on average, while Abbe numbers were about a quarter too high, and absorption near the edge was often only half the measured."}, "notes": ["If p, d or f levels of Bi form a band edge, spin–orbit coupling mixes them, which can brighten a weak or forbidden transition, though not one that parity forbids, and can shrink the spread between polarisations.", "The onsets share the error of HSE06's gap. In our tests on 56 compounds of Tl, Pb or Bi, HSE06 without spin–orbit coupling missed the measured gap by 0.5 eV on average, and was usually too wide.", "Coordinates of k are in the reciprocal axes of the conventional cell.", "The remaining notes are on the crystal's structure and ground state.", "r²SCAN+rVV10 puts Cu's and Ag's filled d levels too high, so such a compound's gap is typically 0.6 to 1.1 eV too narrow, and can close.", "With spin–orbit coupling a gap in r²SCAN+rVV10 is usually too narrow, so it needn't be nearer the real one than the gap without."], "caution": "Some of these results are doubtful; see the notes after them.", "values": {"refractive_index_at_long_wavelengths": 2.78, "electronic_permittivity": 7.71, "refractive_index_at_589_nm": 3.07, "refractive_index_at_589_nm_by_polarisation": {"at 30° from a": 2.99, "at 16° from c": 3.08, "along b": 3.13}, "birefringence_at_long_wavelengths": 0.084, "birefringence_at_589_nm": 0.138, "abbe_number": null, "onset_of_direct_absorption_at_1_per_μm_eV": 2.56, "onset_above_band_gap_eV": 0.6, "onset_of_direct_absorption_at_10_per_μm_eV": 3.13, "direct_absorption_at_589_nm_per_μm": 0.32, "efficiency_of_an_ideal_solar_cell_0.5_μm_thick_by_direct_absorption_percent": 11.8}, "structure": {"cell": {"a": 8.283, "b": 4.062, "c": 8.935, "beta": 103.72}, "sites": [["Ag", "2e", 0.0939, 0.25, 0.0869], ["Sr", "2e", 0.193, 0.25, 0.7397], ["Bi", "2e", 0.6734, 0.25, 0.6624], ["S", "2e", 0.0985, 0.25, 0.3774], ["S", "2e", 0.5682, 0.25, 0.3445], ["S", "2e", 0.7528, 0.25, 0.9973]], "relaxed_in": "r²SCAN+rVV10", "starting_structure": "a calculated one from the Alexandria database"}, "ground_state": {"method": "r²SCAN+rVV10", "program": "dft", "energy_above_hull_meV_per_atom": 41, "magnetic_order": "none"}, "notes_on_the_results": {"notes": ["Every transition is moved up by 0.50 eV, which makes the least direct gap 2.01 eV, as in HSE06. The band gap in HSE06 is 1.96 eV, and without phonons nothing is absorbed between the two.", "The transition across r²SCAN+rVV10's least direct gap, at the zone-boundary point k = (0.5, 0, −0.5), is forbidden or nearly so: its Kane energy 2|p|²/m is under 0.01 eV. The first transition at that point whose mean Kane energy is 1 eV or more lies 0.55 eV higher.", "Direct absorption that is under 1 per μm, but can still matter in a thick piece, begins at the least direct gap of 2.01 eV.", "Some polarisation reaches 1 per μm at 2.44 eV, and at 2.75 eV all of them do, a spread of 0.31 eV. The first polarisation lies at 31° from a and the last nearly perpendicular to the ab plane, 69° apart.", "Up to 9 eV, the mean ε₂, smoothed, has a peak of 14 at 4.7 eV.", "Light of 589 nm lies above the direct gap, so the index there is the real part of a complex one, which we haven't tested and which can change fast with the wavelength. The mean index rises by 0.2998 from 656 to 486 nm, for an Abbe number of 6.9, which doesn't count, since the crystal absorbs at or near those wavelengths.", "Sunlight (AM1.5G) offers 15.6 mA/cm² above the band gap of 1.96 eV, of which a film 500 nm thick on a mirror, with no reflection at its front, absorbs 7.8 by direct transitions. With only the radiative loss of a perfect absorber with that gap, a film's efficiency would be 11.8%.", "Spin–orbit coupling, which is left out, narrows the least direct gap by 0.65 eV, and may move the onsets by as much. The absorption at 589 nm could then be much stronger. A solar cell's efficiency could be far from this one."]}, "run_times": {"this_property": ["HSE06 single point with band energies (12 atoms, 48 k-points, bands at 2 k-points): 30 s on 16 vCPUs (AMD EPYC).", "r²SCAN+rVV10 single point with independent-particle optics, 2 runs (12 atoms, 60 k-points): 33 s (1 k-point for the optics, 32 empty bands) and 8.0 min (64 empty bands) on 4 vCPUs (AMD EPYC).", "Together these used 42 vCPU-minutes."]}}